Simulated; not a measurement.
{"formula": "NiPdTaTe3", "space_group": "P2_1/m", "property": "electric field gradients and quadrupole couplings", "method": {"name": "r²SCAN+rVV10", "program": "our DFT code", "known_error": "In our tests on 74 crystals, 83 quadrupole couplings of various elements lay typically 10% from the measured ones, and within 25% four times in five, though small ones can be far off."}, "notes": ["The gradients are for atoms at rest. Vzz is the tensor's principal value of largest size. A coupling is the size of eQVzz/h, for the isotope's tabulated quadrupole moment Q (Stone, IAEA, INDC(NDS)-0833, 2021). A site's number counts its element's sites in the structure's order.", "Spin–orbit coupling is left out, which can move the gradients at and beside Ta and Te. In our tests it moved some heavy elements' by next to nothing, and Bi's in Bi₂Se₃ by over half.", "The gradient at Pd is what is left of large parts that cancel. In our repeats of gradients over 0.3 × 10²¹ V/m² that passed our other checks, our DFT code's and VASP's sizes differed by over a quarter at 3 of 36 sites of Pd and 12 of 55 of Pt.", "The gradient at Ni is less sure than the known error says. In our repeats of gradients over 0.3 × 10²¹ V/m² that passed our other checks, our DFT code's and VASP's sizes differed by over a quarter at 17 of 48 sites of Ni and 12 of 44 of Ir, against 4% of all others."], "caution": "Some of these results are doubtful; see the notes after them.", "structure": {"cell": {"a": 7.694, "b": 3.74, "c": 10.387, "beta": 106.94}, "sites": [["Ni", "2e", 0.0427, 0.25, 0.4355], ["Pd", "2e", 0.6106, 0.25, 0.0926], ["Ta", "2e", 0.1997, 0.25, 0.6965], ["Te", "2e", 0.5674, 0.25, 0.8177], ["Te", "2e", 0.7272, 0.25, 0.4944], ["Te", "2e", 0.9717, 0.25, 0.1792]], "relaxed_in": "r²SCAN+rVV10", "starting_structure": "a calculated one, made by putting other elements into a structure from the Materials Project or the Crystallography Open Database and relaxing it with the learned potential PET-OMat"}, "values": {"sites": {"Ni": {"Vzz_1e21_V_per_m2": 2.98, "asymmetry": 0.15, "Vzz_axis": "at 88° to its shortest bond (to Ni)", "isotope": "61Ni", "quadrupole_coupling_size_MHz": 11.7, "highest_NQR_line_MHz": 5.87}, "Pd": {"Vzz_1e21_V_per_m2": -5.22, "asymmetry": 0.4, "isotope": "105Pd", "quadrupole_coupling_size_MHz": 83.4, "highest_NQR_line_MHz": 24.3}, "Ta": {"Vzz_1e21_V_per_m2": -10.1, "asymmetry": 0.37, "isotope": "181Ta", "quadrupole_coupling_size_MHz": 771, "highest_NQR_line_MHz": 163}, "Te1": {"Vzz_1e21_V_per_m2": -30.3, "asymmetry": 0.74}, "Te2": {"Vzz_1e21_V_per_m2": -19.9, "asymmetry": 0.24}, "Te3": {"Vzz_1e21_V_per_m2": 14.3, "asymmetry": 0.61}}}, "ground_state": {"method": "r²SCAN+rVV10", "program": "our DFT code", "energy_above_hull_meV_per_atom": 0, "magnetic_order": "none"}, "notes_on_the_results": {"notes": ["By Löwdin's projections, Ni's d orbitals hold 8.91 electrons, and dxy + dx²−y² − (dxz + dyz)/2 − dz² is +0.10, with z along the axis of Vzz. These counts move charge from anions to cations, so they compare only between sites with like neighbours, and to about 0.03 electron. A positive imbalance makes Vzz more positive, but uneven p orbitals, which aren't counted, often outweigh it.", "At Pd, Ta, Te1, Te2 and Te3, a coarser mesh of k-points may change the gradient by up to a quarter, or by 0.04 × 10²¹ V/m² where it is small."]}, "run_times": {"this_property": ["Our DFT code, r²SCAN+rVV10 single point with electric field gradients, 2 runs (12 atoms): 22 s (330 k-points) and 38 s (672 k-points) on 16 vCPUs (AMD EPYC).", "Our DFT code, r²SCAN+rVV10 single point (12 atoms, 330 k-points): 32 s on 16 vCPUs (AMD EPYC).", "Together these used 25 vCPU-minutes."]}}